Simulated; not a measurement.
{"formula": "AgBiSCl2", "space_group": "Cmcm", "property": "orbital make-up of the electronic states", "method": {"name": "r²SCAN, with Löwdin's projections of the states", "program": "our DFT code", "known_error": "In our tests on 61 crystals, our DFT code and VASP agreed within 0.05 eV on a centre and 1 point on a share nine times in ten, but another choice of orbitals often changes a share by 10 to 60% of itself, and typically moves a centre by 0.1 eV, or by 0.3 for an early metal's d and 0.7 for a metal's p."}, "notes": ["Our DFT code projects the states on free atoms' orbitals, made orthogonal by Löwdin's method, and our own script averages over energy, so counts and shares are approximate.", "A shell's centre is the mean energy of the middle 80% of its filled states, over all its element's atoms, and its marks are the means around their 10% and 90% points. Its count includes its share of the bonds, so a formally empty shell has one too.", "The shares of the highest filled and the lowest empty state are means over any states that are degenerate with them. Those within 0.3 eV can differ, since a flatter band nearby can outweigh that state.", "The rest of the states lies in shells that aren't named, such as most elements' outer s, or in no orbital, as between the atoms. Most metals' empty p shells aren't projected on, so their neighbours' counts and shares take in part of that weight.", "These states are calculated without spin–orbit coupling, which would split Bi 6p.", "The remaining notes are on the crystal's structure and ground state.", "r²SCAN puts Cu's and Ag's filled d levels too high, so such a compound's gap is typically 1 to 2 eV too narrow, and can close.", "With spin–orbit coupling a gap in r²SCAN is usually too narrow, so it needn't be nearer the real one than the gap without."], "structure": {"cell": {"a": 4.022, "b": 13.846, "c": 8.741}, "sites": [["Ag", "4a", 0, 0, 0], ["Bi", "4c", 0, 0.2911, 0.25], ["S", "4c", 0, 0.9186, 0.25], ["Cl", "8f", 0, 0.3427, 0.5614]], "relaxed_in": "r²SCAN", "starting_structure": "a measured one from the Crystallography Open Database"}, "values": {"filled_shells": {"Ag 4d": {"electrons_per_atom": 9.8, "centre_eV": -2.74, "lower_mark_eV": -4.1, "upper_mark_eV": -1.3}, "Bi 6s": {"electrons_per_atom": 2.0, "centre_eV": -10.51, "lower_mark_eV": -14.1, "upper_mark_eV": -4.7}, "Bi 6p": {"electrons_per_atom": 2.0, "centre_eV": null, "lower_mark_eV": null, "upper_mark_eV": -1.8}, "S 3p": {"electrons_per_atom": 4.7, "centre_eV": -3.1, "lower_mark_eV": -5.5, "upper_mark_eV": -0.9}, "Cl 3p": {"electrons_per_atom": 5.5, "centre_eV": -3.19, "lower_mark_eV": -4.9, "upper_mark_eV": -1.6}}, "shares_within_0.3_eV_of_the_valence_band_top_percent": {"Ag 4d": 35, "S 3p": 30, "Cl 3p": 23, "Bi 6p": 1, "the rest": 11}, "shares_within_0.3_eV_of_the_conduction_band_bottom_percent": {"Bi 6p": 68, "S 3p": 10, "Cl 3p": 2, "Bi 6s": 1, "Ag 4d": 1, "the rest": 18}, "shares_of_the_highest_filled_state_percent": {"Ag 4d": 32, "Cl 3p": 29, "S 3p": 28, "the rest": 11}, "shares_of_the_lowest_empty_state_percent": {"Bi 6p": 72, "S 3p": 5, "Ag 4d": 1, "Bi 6s": 1, "the rest": 22}}, "ground_state": {"method": "r²SCAN", "program": "our DFT code", "energy_above_hull_meV_per_atom": 0, "magnetic_order": "none"}, "notes_on_the_results": {"notes": ["Part of Bi 6p lies far down, among the s bands, which pull its lower mark down to −13.4 eV, and can pull its centre too, which comes out at −4.85 eV, so neither is given as a value.", "Energies are from the valence-band top, and states are counted down to −12 eV, or −17 for Bi 6s, Bi 6p, S 3p and Cl 3p. A shell may have gaps between its marks, so its centre is a mean and needn't be a level. Weight in a distant band can pull a mark far out, and the centre too."]}, "run_times": {"this_property": ["Our DFT code, r²SCAN single point with density of states (10 atoms, 147 k-points, 1,372-point k-mesh for the density of states): 20 s on 16 vCPUs (AMD EPYC)."]}}